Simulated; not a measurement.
{"formula": "BaCaMg17", "space_group": "R3m", "property": "plasma frequency and Fermi velocity", "method": {"name": "r²SCAN", "program": "The DFT code and BoltzTraP2 26.3.1", "known_error": "In our tests on 28 metals, its plasma frequencies missed the measured ones by 13% in the median and were mostly too high, most of all in the magnets Fe and FeSn, at 1.7 and 2.6 times the measured."}, "notes": ["BoltzTraP2 interpolated the bands from 2891 irreducible k-points. The sums over the Fermi surface are at 300 K, without spin–orbit coupling. The plasma frequency is Drude's, unscreened. All electrons are taken to have one mean free path λ, which isn't calculated. Correlations that make electrons heavier are left out."], "values": {"plasma_frequency_eV": 3.53, "rms_fermi_velocity_1e5_m_per_s": 4.92, "resistivity_times_mean_free_path_1e-16_ohm_m2": 20.9, "lowest_plasma_frequency_eV": 3.47, "highest_plasma_frequency_eV": 3.64, "resistivity_times_mean_free_path_along_best_axis_1e-16_ohm_m2": 19.6, "resistivity_times_mean_free_path_along_worst_axis_1e-16_ohm_m2": 21.5}, "structure": {"cell": {"a": 10.503, "c": 15.395}, "sites": [["Ba", "3a", 0, 0, 0.0002], ["Ca", "3a", 0, 0, 0.326], ["Mg", "3a", 0, 0, 0.5611], ["Mg", "3a", 0, 0, 0.758], ["Mg", "9b", 0.1683, 0.8317, 0.1472], ["Mg", "9b", 0.1681, 0.8319, 0.4955], ["Mg", "9b", 0.17, 0.83, 0.8417], ["Mg", "18c", 0.0387, 0.3695, 0.328]], "relaxed_in": "r²SCAN", "starting_structure": "a calculated one from the Alexandria database"}, "ground_state": {"method": "r²SCAN", "program": "dft", "energy_above_hull_meV_per_atom": 11, "magnetic_order": "none"}, "notes_on_the_results": {"notes": ["The plasma frequency is 3.47 eV in the ab plane and 3.64 along c, with a root mean square of 3.53. On their own k-mesh, these sums have 0.51 states per eV and atom at the Fermi level.", "The resistivity times λ is 21.5 × 10⁻¹⁶ Ω m² in the ab plane and 19.6 along c, with a harmonic mean of 20.9."]}, "run_times": {"this_property": ["r²SCAN single point with band energies, 12 runs (19 atoms, 108 k-points): from 17 s (bands at 26 k-points) to 2.9 min (bands at 1,446 k-points) on 16 vCPUs (AMD EPYC), summing to 14 min.", "BoltzTraP2, band interpolation and Boltzmann transport, 6 runs (19 atoms): from 3 s (8 bands, 26 irreducible k-points) to 71 s (9 bands, 2,891 irreducible k-points) on 4 vCPUs (AMD EPYC), summing to 91 s.", "Together these used 4.0 vCPU-hours."]}}